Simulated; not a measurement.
{"formula": "KNa2BaFeTi3Si4O18", "space_group": "P1", "property": "Bader charges", "method": {"name": "r²SCAN+U (U = 2.5 eV on Fe and 1.4 eV on Ti), with Bader's analysis of the density", "program": "our DFT code", "known_error": "In our tests on over 100 crystals, our DFT code's and VASP's mean charges of an element differed by 0.01 e in the median, and by about 0.3 e at most, in perchlorates, where our DFT code's match a calculation with all the electrons."}, "notes": ["Sites are numbered by element in the order of the structure's list, and are given only where an element's atoms differ by 0.05 e or more.", "A Bader charge is not an oxidation state: in a salt it's usually smaller, and in an alloy it also counts how the atoms share the space.", "Our own script averages the atoms' charges, and gives any maximum of the density on a bond between two like atoms of a non-metal or metalloid to those atoms.", "The remaining notes are on the crystal's structure and ground state.", "In our tests on oxides, the gap in r²SCAN with a U missed measured ones by 0.5 eV on average, and was about as often too wide as too narrow.", "r²SCAN+U can choose the wrong magnetic order, or give one to a crystal that really has none."], "structure": {"cell": {"a": 5.352, "b": 7.071, "c": 10.711, "alpha": 70.6, "beta": 83.88, "gamma": 90.02}, "sites": [["K", "1a", -0.0003, -0.0049, -0.0016], ["Na", "1a", 0.237, 0.979, 0.5645], ["Na", "1a", 0.7365, 0.7205, 0.5658], ["Ba", "1a", 0.4783, 0.4364, 0.1227], ["Fe", "1a", 0.239, 0.4443, 0.5624], ["Ti", "1a", 0.0373, 0.5643, 0.8478], ["Ti", "1a", 0.4411, 0.8537, 0.2778], ["Ti", "1a", 0.7364, 0.2226, 0.5646], ["Si", "1a", 0.5265, 0.2912, 0.845], ["Si", "1a", 0.5438, 0.864, 0.8374], ["Si", "1a", 0.9351, 0.1383, 0.2915], ["Si", "1a", 0.9475, 0.5797, 0.2834], ["O", "1a", 0.0142, 0.2194, 0.6552], ["O", "1a", 0.0844, 0.6242, 0.6771], ["O", "1a", 0.2011, 0.0692, 0.2388], ["O", "1a", 0.21, 0.7029, 0.2148], ["O", "1a", 0.2668, 0.3504, 0.914], ["O", "1a", 0.2841, 0.7315, 0.891], ["O", "1a", 0.396, 0.7414, 0.448], ["O", "1a", 0.4636, 0.3154, 0.4661], ["O", "1a", 0.5224, 0.0451, 0.9018], ["O", "1a", 0.5386, 0.376, 0.6831], ["O", "1a", 0.583, 0.9619, 0.6766], ["O", "1a", 0.698, 0.0724, 0.232], ["O", "1a", 0.7081, 0.7003, 0.2231], ["O", "1a", 0.7623, 0.3614, 0.9038], ["O", "1a", 0.7799, 0.734, 0.8957], ["O", "1a", 0.8926, 0.0747, 0.4513], ["O", "1a", 0.935, 0.5019, 0.4442], ["O", "1a", 0.9549, 0.3875, 0.2261]], "relaxed_in": "r²SCAN+U (U = 2.5 eV on Fe and 1.4 eV on Ti)", "starting_structure": "a calculated one from the Materials Project"}, "values": {"mean_charges_e": {"K": 0.87, "Na": 0.89, "Ba": 1.66, "Fe": 1.94, "Ti": 2.38, "Si": 3.32, "O": -1.48}, "charges_of_unlike_sites_e": {"O1": -1.19, "O2": -1.17, "O3": -1.55, "O4": -1.53, "O5": -1.53, "O6": -1.54, "O7": -1.16, "O8": -1.22, "O9": -1.69, "O10": -1.55, "O11": -1.55, "O12": -1.55, "O13": -1.54, "O14": -1.54, "O15": -1.54, "O16": -1.56, "O17": -1.56, "O18": -1.69}, "mean_basin_volumes_Å3": {"K": 17.9, "Na": 8.4, "Ba": 23.0, "Fe": 8.1, "Ti": 7.5, "Si": 2.8, "O": 15.6}}, "ground_state": {"method": "r²SCAN+U", "program": "our DFT code", "energy_above_hull_meV_per_atom": 9, "magnetic_order": "antiferromagnetic"}, "run_times": {"this_property": ["Our DFT code, r²SCAN+U single point with Bader charges (60 atoms, 63 k-points, spin-polarised): 7.0 min on 16 vCPUs (Intel Xeon)."]}}